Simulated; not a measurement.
{"formula": "CaNiIn2", "space_group": "Cmcm", "property": "surface energy and work function", "of": {"face": "(0 1 0)", "termination": "Ca, with 2 In at 0.96 Å beneath it as cut"}, "method": {"name": "r²SCAN on a slab", "program": "dft", "known_error": "In our r²SCAN tests, work functions were 0.2 eV too low on average and up to 0.7 (37 faces of 16 crystals), and five elements' mean surface energies within 21% of measurement; compounds' are untested."}, "notes": ["The slab has no spin, so any moment that Ni would take up at the face is left out.", "The surface stress is rough: in our test on one face of a metal, it went from 0.8 to 1.9 N/m with the mesh and the thickness.", "The cut breaks 24.6 Ca–In (3.43 Å), 6.1 Ca–Ni (2.91 Å) and 6.1 In–In (3.27 Å) bonds per nm², for the two new faces together.", "The slab is bare and stoichiometric. A learned potential (PET-OMat) chose its cut and starting positions, from which r²SCAN relaxed it. A reconstruction may have been missed, and no other thickness was tried."], "values": {"surface_energy_J_per_m2": 0.77, "work_function_eV": 2.76, "tensile_surface_stress_averaged_over_directions_N_per_m": 0.2, "outer_atoms_move_out_from_slab_middle_A": {"Ca": -0.22}}, "structure": {"cell": {"a": 4.315, "b": 10.465, "c": 7.549}, "sites": [["Ca", "4c", 0, 0.0599, 0.25], ["Ni", "4c", 0, 0.7817, 0.25], ["In", "8f", 0, 0.3484, 0.0528]], "relaxed_in": "r²SCAN", "starting_structure": "a calculated one from the Materials Project", "slab": {"atoms": 24, "thickness_A": 15.7, "surface_cell": {"a": 4.32, "b": 7.55, "gamma": 90.0}}}, "ground_state": {"method": "r²SCAN", "program": "dft", "energy_above_hull_meV_per_atom": 2, "magnetic_order": "none"}, "run_times": {"this_property": ["The learned potential PET-OMat, first guess at the structure, which DFT may not use (8 atoms): 8 s on 4 vCPUs (AMD EPYC).", "The learned potential PET-OMat, screening and relaxations of candidate slabs, 3 runs (at most 112 atoms): from 27 s (1 face) to 2.7 min (14 faces) on 16 vCPUs (AMD EPYC), summing to 3.7 min.", "r²SCAN relaxation in a fixed cell, 3 runs (cell with vacuum, 4 steps): from 29 s (24 atoms, 45 k-points) to 53 s (40 atoms, 20 k-points) on 16 vCPUs (AMD EPYC), summing to 1.9 min.", "r²SCAN single point, 6 runs: from 18 s (8 atoms, 1,352 k-points) to 63 s (8 atoms, 1,488 k-points) on 16 vCPUs (AMD EPYC), summing to 3.8 min.", "Together these used 2.5 vCPU-hours.", "These runs were for 3 cuts of its faces together."]}}